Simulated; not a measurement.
{"formula": "Ag7ZnF12", "space_group": "R-3", "property": "magnetic moments under pressure", "method": {"name": "r²SCAN, from cells of slightly less and more volume with the shape and atoms relaxed, at 0 K", "program": "dft", "known_error": "In our tests of r²SCAN on three strongly magnetic metals, the net moment's fall with pressure was within 12% of the measured one in two of them, but three times too small in YFe₂, and in 29 crystals whose d ln m/d ln V was 1 or more, another meta-GGA found no magnetic order in half, and typically differed by a factor of two in the rest."}, "notes": ["The remaining notes are on the crystal's structure and ground state.", "Without a U, r²SCAN can turn an insulating oxide or halide with moments into a metal.", "r²SCAN can give a metal moments that are too large, or that the real one lacks, and can choose the wrong order."], "values": {"log_moment_slope_with_log_volume": 0.07, "hydrostatic_bulk_modulus_GPa": 22.2}, "structure": {"cell": {"a": 15.496, "c": 5.872}, "sites": [["Ag", "3a", 0, 0, 0], ["Ag", "18f", 0.0764, 0.246, 0.5065], ["Zn", "3b", 0, 0, 0.5], ["F", "18f", 0.0463, 0.603, 0.0212], ["F", "18f", 0.0461, 0.9235, 0.6989]], "relaxed_in": "r²SCAN", "starting_structure": "a calculated one from the Alexandria database"}, "ground_state": {"method": "r²SCAN", "program": "dft", "energy_above_hull_meV_per_atom": 94, "magnetic_order": "ferromagnetic"}, "notes_on_the_results": {"notes": ["With 2% less and more volume (steps of 0.02 in ln V), and the shape and atoms relaxed, in the same magnetic order, the pressure changes by +0.42 and −0.47 GPa, which is a bulk modulus of 22.2 GPa. Each 1% of volume changes a by 0.29% and c by 0.43%.", "The integral of the spin density's size, which is 0.16 μB per atom, changes by −0.14% when squeezed and by +0.16% when stretched, so d ln m/d ln V is 0.07. The net moment doesn't change.", "The remaining notes are on the crystal's structure and ground state.", "The ground state's Fermi level lies about 0.6 eV below a gap of about 1.4 eV, with 3 holes between them for every 20 atoms."]}, "run_times": {"this_property": ["r²SCAN relaxation in a fixed cell, 7 runs (20 atoms, 250 k-points, spin-polarised): from 42 s (1 step) to 88 s (5 steps) on 16 vCPUs (AMD EPYC), summing to 7.3 min."]}}